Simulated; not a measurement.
{"material": "amorphous SiO₂/largely crystalline HfO₂ with an oxide layer of La", "family": "dipole layers between amorphous silica and largely crystalline hafnia", "design": {"dopant": "La", "codopant": null, "share": 50}, "added_cations_1e14_per_cm2": {"La": 7.26}, "method": "Learned potentials made this structure. NEP89 quenched the two films, and PET-MAD relaxed them, and then, with every mass set to 25 u, melted the middle of the stack at 5000 K, held it at 3200 K for 4.5 ps, cooled it to 1400 K in 9 ps and then to 100 K, and relaxed it. r²SCAN at 500 eV (PAW, Γ point, dipole correction) then relaxed it for up to 12 steps, towards 0.12 eV/Å. Atoms tagged 0 stayed where the potentials put them, and those tagged 2 moved as one body. The undoped stacks' and crystalline oxides' values were calculated beforehand in the DFT code, with the same PAW files. A threshold shift is the vacuum step of a blank, which is the same stack with a layer of HfO₂, less this stack's.", "check_against_measurements": "This method missed its check: for six elements, differences between mean shifts were 0.32 V off, where 0.25 was allowed and predicting no change gives 0.44. That supports a large change's direction, and not its size. The other quantities are unchecked.", "limits": "There is no silicon channel, gate metal or fixed charge, and the layer was put at the interface by hand. The potentials have no explicit long-range electrostatics. PET-MAD's energies favour large dipoles more than r²SCAN's do, so it probably exaggerates differences between layers. The slab's free faces can set its gap. The melt's height is fixed by an assumed volume for each oxide, which the added thickness mostly repeats.", "note": "This is one small glass. Its step scatters from glass to glass by 0.6 to 1.2 V, depending on the layer, so only the mean of many is a prediction. A state's shares are as the DFT code divides it among the atoms, and another division would give other shares.", "zero_of_the_shifts": "The blank only adds HfO₂ to HfO₂, which should shift nothing, yet its vacuum step lies 0.26 ± 0.05 V from that of the stack with no layer, for an unknown cause. So the zero of these shifts is unsure by about that much, and those from the blank were mostly more negative than the measured ones.", "threshold_shift_of_all_cells_V": {"mean": -0.573, "standard_error": 0.06, "cells": 127, "mean_from_the_stack_with_no_layer": -0.309}, "r2SCAN": {"vacuum_step_hafnia_less_silica_eV": -0.362, "slab_gap_eV": 3.81, "highest_filled_state_shares": {"O": 0.95, "Si": 0.0, "Hf": 0.05, "La": 0.0}, "lowest_empty_state_shares": {"O": 0.5, "Si": 0.09, "Hf": 0.35, "La": 0.06}, "threshold_shift_V": -1.496, "largest_force_left_eV_per_angstrom": 0.093, "dopants": {"La": {"effective_coordination_number": 5.63, "oxygen_bond_angstrom": 2.434, "share_of_its_oxygens_on_Si": 0.5, "share_of_its_oxygens_on_Hf": 0.56}}, "Si_O_Si_bridges": 40, "oxygens_on_one_Si": 15, "O_O_bonds": 0}, "structure_from_the_learned_potentials": {"cell_angstrom": [10.5, 10.5, 29.0], "elements": "O O Si O Si O O O O O Si Si O O O O O O O Si O O Si O O O O O Si O O O O Si O Si O Si O O Si O O O Si O O O Si O Si Si Si Si Si O O O O O O O O O Si Si Si Si O Si O Si Hf O O O Hf Hf O O O O O O Hf Hf O O O O O O O O O O O O O O O Hf Hf O O Hf Hf O O Hf Hf O O O Hf O O Hf Hf Hf O Hf O O O O O Hf O O Hf Hf O Hf O O O O Hf Hf O O Hf Hf O La La O La O La O O O La O La O La La O O O O", "tags": "00010011011110000011101100110101000001010110010010111111110011111000000011221221212122212111122122222211211112222122112211212112221121111212111211111111111111111111", "positions_angstrom": [[3.497, 2.172, 6.118], [4.709, 10.22, 8.445], [0.591, 2.062, 8.48], [7.552, 2.626, 9.156], [2.102, 1.363, 6.128], [1.678, 7.81, 5.02], [0.808, 2.143, 10.07], [2.74, 2.791, 11.859], [9.574, 1.588, 8.136], [8.521, 0.347, 10.337], [6.454, 3.736, 9.41], [0.01, 5.936, 11.842], [4.523, 2.531, 13.871], [1.025, 2.388, 5.463], [9.637, 4.157, 6.211], [4.038, 8.484, 5.672], [7.383, 0.137, 8.087], [5.687, 0.768, 6.278], [3.724, 4.818, 12.914], [3.221, 3.298, 13.347], [9.803, 6.28, 10.393], [10.448, 8.305, 8.753], [4.534, 0.965, 9.51], [9.622, 4.853, 12.616], [1.365, 6.654, 7.401], [8.922, 6.267, 7.832], [8.151, 8.165, 9.797], [4.869, 8.222, 10.447], [2.509, 8.99, 5.778], [9.156, 9.116, 12.18], [2.26, 10.498, 5.253], [3.031, 0.845, 10.12], [4.19, 7.248, 8.049], [8.236, 1.189, 8.955], [9.948, 6.637, 5.486], [6.011, 10.142, 7.42], [7.526, 5.428, 5.791], [3.864, 7.298, 9.631], [5.747, 3.474, 6.193], [3.762, 5.85, 10.366], [4.978, 2.168, 6.733], [0.205, 7.29, 12.79], [1.473, 5.328, 11.552], [4.911, 2.234, 8.376], [9.001, 5.64, 6.34], [4.439, 9.583, 12.742], [5.216, 6.1, 6.153], [1.629, 1.094, 7.677], [2.617, 8.996, 16.68], [0.963, 3.523, 7.84], [3.003, 5.79, 11.814], [9.308, 7.201, 9.142], [5.371, 8.504, 11.982], [1.958, 1.599, 11.103], [9.482, 8.198, 13.522], [2.334, 7.9, 9.683], [3.028, 7.192, 12.574], [2.8, 2.474, 17.589], [6.573, 4.87, 8.246], [2.074, 9.091, 7.331], [6.736, 9.406, 11.671], [5.587, 1.241, 10.636], [1.238, 9.865, 17.045], [9.271, 1.567, 15.643], [8.168, 9.353, 10.926], [6.244, 4.941, 6.639], [4.938, 7.596, 6.681], [1.471, 7.997, 8.326], [6.199, 8.6, 6.953], [1.042, 6.544, 5.802], [1.518, 5.007, 5.518], [0.704, 3.779, 6.238], [9.726, 9.154, 19.912], [3.883, 9.944, 17.133], [6.342, 6.45, 22.164], [9.842, 3.927, 21.975], [6.406, 0.984, 19.607], [8.091, 5.335, 22.457], [8.087, 9.214, 23.91], [8.3, 0.146, 20.337], [6.341, 3.926, 21.973], [7.715, 2.581, 19.831], [2.841, 6.45, 22.166], [6.166, 4.212, 10.846], [4.591, 5.336, 22.456], [1.09, 0.087, 22.442], [8.094, 6.775, 23.977], [6.348, 9.423, 18.828], [9.84, 1.207, 22.156], [1.505, 2.482, 20.017], [4.188, 7.852, 19.922], [1.973, 3.269, 14.388], [7.338, 3.954, 17.474], [4.588, 9.215, 23.914], [4.591, 6.774, 23.98], [0.669, 7.771, 19.602], [6.338, 9.178, 21.961], [4.589, 3.961, 23.926], [9.841, 6.453, 22.155], [4.589, 1.519, 23.971], [9.841, 9.181, 21.959], [6.342, 7.925, 23.547], [9.144, 3.04, 17.296], [2.57, 5.062, 18.272], [2.841, 9.176, 21.96], [6.461, 4.306, 19.591], [9.979, 2.054, 20.064], [3.773, 4.631, 15.824], [1.264, 5.403, 20.359], [1.09, 5.335, 22.455], [9.841, 7.923, 23.542], [1.092, 3.961, 23.927], [1.09, 1.519, 23.973], [0.675, 0.121, 20.293], [2.841, 7.924, 23.547], [2.84, 1.202, 22.155], [7.817, 2.838, 13.411], [6.045, 9.875, 16.734], [9.841, 2.669, 23.554], [6.34, 2.668, 23.553], [0.028, 3.852, 16.111], [2.096, 3.942, 16.563], [8.089, 3.961, 23.929], [9.546, 6.189, 17.734], [2.839, 3.926, 21.971], [4.635, 0.357, 20.356], [6.254, 1.25, 17.677], [4.589, 0.086, 22.441], [1.086, 6.774, 23.977], [6.34, 1.202, 22.158], [9.821, 10.314, 16.348], [3.06, 3.767, 19.764], [8.09, 1.519, 23.975], [2.567, 6.873, 19.394], [2.607, 7.64, 17.556], [5.798, 7.985, 16.088], [9.774, 1.231, 18.178], [1.089, 9.214, 23.913], [9.822, 5.912, 19.587], [8.09, 0.089, 22.441], [6.095, 0.588, 15.165], [8.408, 7.714, 19.971], [6.173, 7.815, 19.924], [2.84, 2.668, 23.551], [1.223, 0.754, 12.247], [7.196, 5.151, 12.902], [10.066, 2.762, 13.762], [6.352, 6.233, 18.713], [2.088, 9.204, 13.039], [6.368, 5.17, 15.008], [4.405, 6.674, 14.804], [8.104, 5.19, 20.414], [4.922, 2.867, 19.409], [4.487, 5.182, 20.357], [2.734, 0.519, 19.083], [10.188, 9.27, 14.551], [6.182, 1.139, 12.916], [8.414, 7.204, 14.136], [7.652, 6.587, 16.554], [5.547, 2.979, 16.07], [5.757, 7.155, 12.764], [2.721, 8.576, 15.127], [9.962, 3.786, 18.959], [8.243, 9.344, 16.856]]}, "structure_after_r2SCAN": {"cell_angstrom": [10.5, 10.5, 29.0], "elements": "O O Si O Si O O O O O Si Si O O O O O O O Si O O Si O O O O O Si O O O O Si O Si O Si O O Si O O O Si O O O Si O Si Si Si Si Si O O O O O O O O O Si Si Si Si O Si O Si Hf O O O Hf Hf O O O O O O Hf Hf O O O O O O O O O O O O O O O Hf Hf O O Hf Hf O O Hf Hf O O O Hf O O Hf Hf Hf O Hf O O O O O Hf O O Hf Hf O Hf O O O O Hf Hf O O Hf Hf O La La O La O La O O O La O La O La La O O O O", "tags": "00010011011110000011101100110101000001010110010010111111110011111000000011221221212122212111122122222211211112222122112211212112221121111212111211111111111111111111", "positions_angstrom": [[3.497, 2.172, 6.118], [4.709, 10.22, 8.445], [0.591, 2.062, 8.48], [7.545, 2.622, 9.124], [2.102, 1.363, 6.128], [1.678, 7.81, 5.02], [0.827, 2.135, 10.063], [2.859, 2.74, 11.724], [9.574, 1.588, 8.136], [8.548, 0.335, 10.32], [6.376, 3.67, 9.357], [0.093, 5.837, 11.725], [4.62, 2.445, 13.742], [1.025, 2.388, 5.463], [9.637, 4.157, 6.211], [4.038, 8.484, 5.672], [7.383, 0.137, 8.087], [5.687, 0.768, 6.278], [3.781, 4.75, 12.8], [3.328, 3.22, 13.223], [9.818, 6.229, 10.329], [10.448, 8.305, 8.753], [4.528, 0.937, 9.506], [9.721, 4.753, 12.499], [1.365, 6.654, 7.401], [8.922, 6.267, 7.832], [8.139, 8.142, 9.732], [4.932, 8.192, 10.376], [2.509, 8.99, 5.778], [9.277, 9.034, 12.041], [2.26, 10.498, 5.253], [3.023, 0.767, 10.073], [4.19, 7.248, 8.049], [8.236, 1.189, 8.955], [9.948, 6.637, 5.486], [6.011, 10.142, 7.42], [7.526, 5.428, 5.791], [3.881, 7.277, 9.618], [5.747, 3.474, 6.193], [3.809, 5.785, 10.24], [4.978, 2.168, 6.733], [0.328, 7.19, 12.645], [1.541, 5.224, 11.385], [4.911, 2.234, 8.376], [9.001, 5.64, 6.34], [4.501, 9.494, 12.669], [5.216, 6.1, 6.153], [1.629, 1.094, 7.677], [2.778, 8.883, 16.495], [0.963, 3.523, 7.84], [3.06, 5.7, 11.689], [9.316, 7.189, 9.124], [5.446, 8.436, 11.912], [1.993, 1.568, 11.058], [9.612, 8.092, 13.365], [2.346, 7.885, 9.677], [3.1, 7.117, 12.408], [2.916, 2.396, 17.342], [6.573, 4.87, 8.246], [2.074, 9.091, 7.331], [6.81, 9.352, 11.637], [5.616, 1.203, 10.582], [1.398, 9.741, 16.847], [9.339, 1.369, 15.39], [8.22, 9.316, 10.866], [6.244, 4.941, 6.639], [4.938, 7.596, 6.681], [1.471, 7.997, 8.326], [6.199, 8.6, 6.953], [1.042, 6.544, 5.802], [1.518, 5.007, 5.518], [0.704, 3.779, 6.238], [9.892, 8.938, 19.586], [4.048, 9.859, 16.888], [6.491, 6.222, 21.845], [9.991, 3.699, 21.655], [6.596, 0.799, 19.336], [8.241, 5.107, 22.137], [8.236, 8.986, 23.591], [8.462, -0.061, 20.031], [6.491, 3.698, 21.653], [7.902, 2.4, 19.551], [2.99, 6.222, 21.846], [6.092, 4.135, 10.795], [4.74, 5.108, 22.137], [1.239, -0.141, 22.123], [8.244, 6.547, 23.657], [6.491, 9.255, 18.568], [9.99, 0.979, 21.837], [1.635, 2.297, 19.746], [4.396, 7.654, 19.734], [2.051, 3.13, 14.219], [7.44, 3.817, 17.245], [4.738, 8.987, 23.594], [4.74, 6.546, 23.66], [0.836, 7.548, 19.393], [6.488, 8.95, 21.641], [4.739, 3.733, 23.606], [9.991, 6.225, 21.835], [4.738, 1.291, 23.651], [9.991, 8.953, 21.639], [6.491, 7.697, 23.227], [9.196, 2.807, 17.033], [2.655, 4.954, 17.983], [2.99, 8.948, 21.64], [6.619, 4.136, 19.271], [10.122, 1.876, 19.787], [3.796, 4.518, 15.598], [1.436, 5.156, 20.066], [1.239, 5.107, 22.136], [9.991, 7.695, 23.222], [1.241, 3.733, 23.608], [1.24, 1.291, 23.654], [0.824, -0.089, 19.99], [2.99, 7.696, 23.228], [2.989, 0.974, 21.835], [7.923, 2.743, 13.165], [6.209, 9.712, 16.507], [9.99, 2.441, 23.235], [6.49, 2.44, 23.233], [0.047, 3.672, 15.852], [2.118, 3.834, 16.328], [8.239, 3.733, 23.609], [9.754, 6.075, 17.452], [2.988, 3.698, 21.652], [4.8, 0.186, 20.053], [6.598, 1.095, 17.413], [4.738, -0.142, 22.121], [1.235, 6.546, 23.657], [6.49, 0.974, 21.839], [9.964, 10.172, 16.154], [3.166, 3.603, 19.419], [8.24, 1.291, 23.655], [2.759, 6.698, 19.213], [2.819, 7.576, 17.432], [5.948, 7.851, 15.86], [9.917, 1.031, 17.905], [1.239, 8.986, 23.593], [10.001, 5.703, 19.283], [8.24, -0.139, 22.122], [6.158, 0.476, 14.988], [8.572, 7.512, 19.667], [6.355, 7.646, 19.673], [2.99, 2.44, 23.231], [1.264, 0.751, 12.22], [7.285, 5.036, 12.748], [10.165, 2.62, 13.554], [6.486, 6.068, 18.45], [2.17, 9.134, 12.905], [6.446, 5.032, 14.832], [4.491, 6.55, 14.643], [8.266, 4.996, 20.098], [5.087, 2.711, 18.99], [4.579, 4.992, 20.037], [2.874, 0.362, 18.854], [10.364, 9.141, 14.37], [6.308, 1.076, 12.822], [8.516, 7.118, 13.949], [7.791, 6.429, 16.326], [5.528, 2.826, 16.009], [5.847, 7.063, 12.629], [2.829, 8.419, 14.96], [10.108, 3.595, 18.636], [8.404, 9.167, 16.623]]}, "run_times": ["melt and quench of 2 cells with the learned potential PET-MAD, 64 runs (164 atoms): 2,375 to 5,383 s each on 4 vCPUs (AMD EPYC, Intel Xeon).", "r²SCAN relaxation, 128 runs (164 atoms): 133 to 978 s each on 16 vCPUs (AMD EPYC, Intel Xeon).", "HSE06 single point, 4 runs (164 atoms): 462 to 799 s each on 16 vCPUs (AMD EPYC, Intel Xeon)."]}